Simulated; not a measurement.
{"formula": "Ti4Rh5Al", "space_group": "P4/mmm", "property": "magnetic ground state among collinear orders", "method": {"name": "r²SCAN", "program": "dft", "known_error": "On metals with no moment on V to Ni or in an f shell in our tests, it told rightly whether a magnet has a net moment or is an antiferromagnet in 4 of 7, gave moments to 7 of 18 that have no magnetic order, and made weak magnets' moments several times too large. Its competing phases and elements may have used any of our builds. Put on one zero, their energies agreed within 0.13 meV per atom in nine of ten, but about one magnetic run in fifty ended in another state."}, "notes": ["The moments are spins alone, and a site's is that within a sphere whose radius is about 0.4 of its atom's shortest bond.", "A label such as Ti1 counts that element's sites, in the structure's order."], "caution": "Some of these results are doubtful; see the notes after them.", "structure": {"cell": {"a": 2.947, "c": 16.608}, "sites": [["Ti", "2g", 0, 0, 0.1024], ["Ti", "2g", 0, 0, 0.3065], ["Rh", "1c", 0.5, 0.5, 0], ["Rh", "2h", 0.5, 0.5, 0.2051], ["Rh", "2h", 0.5, 0.5, 0.4067], ["Al", "1b", 0, 0, 0.5]], "relaxed_in": "r²SCAN", "starting_structure": "a calculated one from the Alexandria database"}, "values": {"magnetic_order": "antiferromagnetic", "kind_of_order_is_decided_in_this_method": false, "net_moment_μB_per_formula_unit": 0.0, "site_moments_μB": {"Ti1": [0.2, -0.2], "Ti2": [0.15, -0.15]}, "list_of_orders": [{"order": "the ground state's order (spins opposed in all of the Ti1–Ti2 pairs at 3.39 Å)", "energy_meV_per_magnetic_atom": -0.8}, {"order": "no moments", "energy_meV_per_magnetic_atom": 0}]}, "ground_state": {"method": "r²SCAN", "program": "dft", "energy_above_hull_meV_per_atom": 43}, "notes_on_the_results": {"notes": ["By their coarse meshes of k-points, the list's energies can be several meV off.", "The magnetic order is undecided, since the lowest states are too close to rank with confidence. The values are for one of them. Spins are parallel out to 2.95 Å, and opposed in all of the Ti1–Ti2 pairs at 3.39 Å and in all of the Ti1–Ti1 pairs at 3.40 Å. The spins form alternating (001) layers, 3.4 to 6.4 Å apart. DFT often gives a metal weak moments that the real one lacks, so this one's may not be real.", "This is the lowest state found from 12 collinear starts. The list's distances and energies, per Ti, are from rougher runs with fewer k-points, on the structure relaxed from parallel spins. With the full k-points, and relaxed only where that promised a gain, this state lies 0.5 meV per Ti below the state without moments. Relaxing this order promised next to no gain, so its structure is the one to which the parallel start relaxed."]}}